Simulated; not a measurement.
{"formula": "CsNH2SO3", "space_group": "P2_1/c", "property": "band gap", "method": {"name": "HSE06, without phonons or spin–orbit coupling, but for the values that name the coupling", "program": "dft"}, "notes": ["Coordinates of k are in the reciprocal axes of the conventional cell."], "caution": "The crystal's structure or ground state is in some doubt; see the notes after the results.", "structure": {"cell": {"a": 8.231, "b": 7.61, "c": 8.431, "beta": 116.14}, "sites": [["Cs", "4e", 0.1846, 0.1449, 0.4433], ["N", "4e", 0.3573, 0.5325, 0.6443], ["H", "4e", 0.3663, 0.6084, 0.7481], ["H", "4e", 0.4841, 0.0104, 0.1693], ["S", "4e", 0.277, 0.6509, 0.4605], ["O", "4e", 0.105, 0.7209, 0.4431], ["O", "4e", 0.2581, 0.525, 0.3218], ["O", "4e", 0.4064, 0.7089, 0.9764]], "relaxed_in": "r²SCAN", "starting_structure": "a measured one from the Crystallography Open Database"}, "values": {"band_gap_eV": 7.03, "gap_type": "indirect, but nearly direct", "valence_top_at": "zone-boundary point k = (0.5, 0, 0)", "conduction_bottom_at": "Γ", "least_direct_gap_eV": 7.05, "least_direct_gap_at": "Γ", "band_gap_with_spin_orbit_eV": 7.03}, "ground_state": {"method": "r²SCAN", "program": "dft", "energy_above_hull_meV_per_atom": 60, "band_gap_eV": 5.97, "magnetic_order": "none"}, "notes_on_the_results": {"notes": ["Spin–orbit coupling doesn't change the gap in r²SCAN on this structure, and so is taken not to change HSE06's.", "The remaining notes are on the crystal's structure and ground state.", "Learned potentials relaxed some other structures of this formula and put them higher, and DFT didn't calculate them, so one may still be lower."], "on_the_method": {"known_error": "In our tests on 19 crystals other than halides to which it gave over 6 eV, HSE06 missed the measured gap, mostly an edge of absorption, by 0.65 eV on average, and was usually too narrow."}}, "run_times": {"this_property": ["HSE06 single point with band energies (32 atoms, 20 k-points, bands at 6 k-points): 53 s on 16 vCPUs (AMD EPYC).", "r²SCAN+SOC single point with band energies (32 atoms, 3×3×3 k-mesh, with a search for the band edges over many further k-points): 24 s on 16 vCPUs (AMD EPYC).", "Together these used 21 vCPU-minutes.", "Of these, the runs added for a study of the band edges with spin–orbit coupling (methods run: r²SCAN+SOC) used 6.4 vCPU-minutes.", "A calculation may also rest on runs that weren't added for it."]}}